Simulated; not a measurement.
{"formula": "CaTi2Sb2O", "space_group": "P4/mmm", "property": "plasma frequency and Fermi velocity", "method": {"name": "r²SCAN", "program": "The DFT code and BoltzTraP2 26.3.1", "known_error": "In our tests on 28 metals, its plasma frequencies missed the measured ones by 13% in the median and were mostly too high, most of all in the magnets Fe and FeSn, at 1.7 and 2.6 times the measured."}, "notes": ["BoltzTraP2 interpolated the bands from 114 irreducible k-points. The sums over the Fermi surface are at 300 K, without spin–orbit coupling. The plasma frequency is Drude's, unscreened. All electrons are taken to have one mean free path λ, which isn't calculated. Correlations that make electrons heavier are left out.", "These are the figures of the magnetic order that is given, and can change much with that order.", "The remaining notes are on the crystal's structure and ground state.", "r²SCAN can give a metal moments that are too large, or that the real one lacks, and can choose the wrong order."], "caution": "Some of these results are doubtful; see the notes after them.", "values": {"plasma_frequency_eV": 0.87, "rms_fermi_velocity_1e5_m_per_s": 2.06, "resistivity_times_mean_free_path_1e-16_ohm_m2": 140, "lowest_plasma_frequency_eV": 0.83, "highest_plasma_frequency_eV": 0.93, "resistivity_times_mean_free_path_along_best_axis_1e-16_ohm_m2": 119, "resistivity_times_mean_free_path_along_worst_axis_1e-16_ohm_m2": 154}, "structure": {"cell": {"a": 4.056, "c": 7.747}, "sites": [["Ca", "1a", 0, 0, 0], ["Ti", "2e", 0, 0.5, 0.5], ["Sb", "2h", 0.5, 0.5, 0.2357], ["O", "1b", 0, 0, 0.5]], "relaxed_in": "r²SCAN", "starting_structure": "a calculated one, made by putting other elements into a structure from the Materials Project or the Crystallography Open Database and relaxing it with the learned potential PET-OMat"}, "ground_state": {"method": "r²SCAN", "program": "dft", "energy_above_hull_meV_per_atom": 49, "magnetic_order": "antiferromagnetic"}, "notes_on_the_results": {"notes": ["The plasma frequency is 0.83 eV in the ab plane and 0.93 along c, with a root mean square of 0.87. On their own k-mesh, these sums have 0.14 states per eV and atom at the Fermi level.", "The resistivity times λ is 154 × 10⁻¹⁶ Ω m² in the ab plane and 119 along c, with a harmonic mean of 140.", "In this method it has few carriers, whose number rests on a slight overlap of the bands, so these figures are only rough.", "The remaining notes are on the crystal's structure and ground state.", "In its magnetic order, a distortion shifts atoms by up to 0.03 Å, which is averaged out in the structure that is given.", "The ground state's bands, in r²SCAN, touch or overlap only slightly, and that functional can close a real gap."]}, "run_times": {"this_property": ["r²SCAN single point with band energies, 5 runs (24 atoms, 200 k-points, spin-polarised): from 29 s (bands at 20 k-points) to 4.6 min (bands at 320 k-points) on 16 vCPUs (AMD EPYC), summing to 12 min.", "BoltzTraP2, band interpolation and Boltzmann transport, 3 runs (24 atoms): from 3 s (18 bands, 20 irreducible k-points) to 4 s (20 bands, 114 irreducible k-points) on 4 vCPUs (Intel Xeon), summing to 10 s.", "Together these used 3.1 vCPU-hours."]}}